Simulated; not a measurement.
{"formula": "Bi3SeI7", "space_group": "P3m1", "property": "relaxed structure and formation energy", "method": {"name": "r²SCAN+rVV10", "program": "dft", "known_error": "On layered crystals in our tests, it missed measured formation enthalpies by 0.08 eV per atom and volumes by 1.9% on average. Its competing phases and elements may have used any of our builds. Put on one zero, their energies agreed within 0.13 meV per atom in nine of ten, but about one magnetic run in fifty ended in another state."}, "notes": ["A learned potential took the relaxation's first steps, and DFT finished it. No distortion of lower symmetry was looked for, except any that an order of spins or orbitals brings, so the crystal may be unstable against one.", "The values with spin–orbit coupling rest on a further run, with no atom moved. All the others leave it out. In our tests on four compounds of Pb, formation energies lay 0.12 eV per atom below measured enthalpies on average without the coupling, and 0.03 below with it.", "The hull is built from a list of measured and predicted phases of these elements, in the same method. Most of those were relaxed by a learned potential and then loosely by DFT, which in a few left the potential's cell as it was.", "Without spin–orbit coupling, which lowers free atoms of Tl, Pb, Bi and Po, the cohesive energy is too high.", "A label such as I1 counts that element's sites, in the structure's order.", "The formation energy is relative to rhombohedral Bi, trigonal Se and solid I₂.", "Our list of phases has no other structure of this formula, so none was compared.", "Without spin–orbit coupling, the gap in r²SCAN+rVV10 of a compound of Pb, Bi or Po can be far wider than the real one, as it is in PbTe and Bi₂Te₃.", "With spin–orbit coupling a gap in r²SCAN+rVV10 is usually too narrow, so it needn't be nearer the real one than the gap without."], "structure": {"cell": {"a": 8.62, "c": 6.909}, "sites": [["Bi", "3d", 0.1591, 0.8409, 0], ["Se", "1a", 0, 0, 0.2249], ["I", "1b", "1/3", "2/3", 0.7206], ["I", "3d", 0.5043, 0.4957, 0.2515], ["I", "3d", 0.8326, 0.1674, 0.7257]], "relaxed_in": "r²SCAN+rVV10", "before_relaxation": {"source": "a calculated one, made by putting other elements into a structure from the Materials Project or the Crystallography Open Database and relaxing it with the learned potential PET-OMat", "space_group": "P3m1", "cell": {"a": 8.792, "c": 7.698}, "sites": [["Bi", "3d", 0.1588, 0.8412, 0], ["Se", "1a", 0, 0, 0.2011], ["I", "1b", "1/3", "2/3", 0.7489], ["I", "3d", 0.5005, 0.4995, 0.2274], ["I", "3d", 0.834, 0.166, 0.7555]]}}, "values": {"formation_energy_eV_per_atom": -0.503, "energy_above_hull_meV_per_atom": 5, "cohesive_energy_eV_per_atom": 2.37, "band_gap_eV": 2.2, "gap_is_direct": false, "least_direct_gap_eV": 2.35, "density_g_per_cm3": 5.95, "volume_Å3_per_atom": 40.41, "magnetic_order": "none", "formation_energy_with_spin_orbit_eV_per_atom": -0.418, "band_gap_with_spin_orbit_eV": 1.23, "least_direct_gap_with_spin_orbit_eV": 1.29, "dimensions_of_bonding": 2, "is_polar": true, "nearest_neighbours_Å": {"Bi–Se": 2.84, "Bi–I": 3.09}, "neighbours": {"Bi": "1 Se at 2.84 Å and 5 I (2 at 3.09, 2 at 3.11 and 1 at 3.24 Å) [BiSeI₅ octahedron, angles 86 to 93°]", "Se": "3 Bi at 2.84 Å", "I1": "3 Bi at 3.24 Å", "I2": "2 Bi at 3.11 Å (93° apart)", "I3": "2 Bi at 3.09 Å (84° apart)"}, "lowest_mixture_of_other_formulas": [{"formula": "BiI3", "space_group": "R-3", "share_of_atoms": 0.727, "formation_energy_eV_per_atom": -0.513, "structure_is_from": "the Materials Project"}, {"formula": "BiSeI", "space_group": "Pnma", "share_of_atoms": 0.273, "formation_energy_eV_per_atom": -0.492, "structure_is_from": "the Materials Project"}], "energy_above_that_mixture_meV_per_atom": 5}, "notes_on_the_results": {"notes": ["Through its 1 Se and 5 I, Bi shares edges with 4 Bi.", "The strongest bonds, judged by their lengths, form layers, and the shortest contact between those is I–I at 4.09 Å.", "No moments survive from a start with parallel spins.", "The band gap is indirect, from a point near k = (0.18, 0.32, 0.34) to A. The least direct gap lies at Γ. Here k is in the reciprocal axes of the conventional cell."]}, "run_times": {"relaxation_and_ground_state": ["The learned potential PET-MAD, first guess at the structure, which DFT may not use (11 atoms): 11 s on 4 vCPUs (AMD EPYC).", "r²SCAN+rVV10 single point, 2 runs (11 atoms): 20 s (18 k-points) and 48 s (36 k-points, spin-polarised) on 4 vCPUs (Intel Xeon).", "r²SCAN+rVV10 relaxation, 2 runs (11 atoms): 7 s (150 k-points, 2 steps) and 19 s (36 k-points, 7 steps) on 16 vCPUs.", "r²SCAN+rVV10 single point with band energies, 3 runs (11 atoms, 36 k-points): from 8 s (bands at 41 k-points) to 23 s (bands at 51 k-points) on 16 vCPUs, summing to 44 s.", "r²SCAN+rVV10+SOC single point with band energies, 2 runs (11 atoms, 18 k-points): 11 s (bands at 10 k-points) and 27 s (with a search for the band edges over many further k-points) on 16 vCPUs.", "Together these used 34 vCPU-minutes."]}}